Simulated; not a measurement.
{"what": "The passage of one Pd atom through monolayer 1H-WSe₂ with no defect, at 4% biaxial tension.", "series": ["Metals through monolayer 1H-WSe₂ with no defect, at 4% biaxial tension (the metal changes)", "Pd through monolayer 1H-WSe₂ with no defect, under biaxial tension (the strain changes)"], "method": "Plane-wave PAW DFT in our DFT code, with a smooth cutoff about 450 eV, Gaussian smearing of 0.01 eV, a dipole correction and a search for lower electronic states at each minimum and top. Structures, and every value that names no other method, are from r²SCAN+rVV10 on Γ alone, at its own lattice constant. The values of HSE06+rVV10, rev-vdW-DF2, RPBE are single points at those structures, and not their own minima or saddles. HSE06's rVV10 has our DFT code's own fitted damping. RPBE has no dispersion. Each value under energies includes the change that r²SCAN+rVV10 gave on a Γ-centred 3×3 k-mesh. The periodic cell is neutral, with one guest, and the sheet free-standing, with no substrate, metal film or field. Energies are static, with no zero-point or thermal terms, and with collinear spin and no spin–orbit coupling.", "search": "The learned potential PET-MAD-S 1.6 proposed the structures: it dropped the atom on up to ten spots of each face (or of one, where they're alike) and put it at 16 random places in the sheet, all within 2.6 Å of the cell's middle, and relaxed 7 ways through, of which 2 had their minima relaxed in DFT. The minima and tops given here were then relaxed in r²SCAN+rVV10, with every atom free and the cell fixed, the tops by a climbing elastic band. The atom was also dropped on any of the usual sites that those lacked in r²SCAN+rVV10 itself. The path is the lowest over all those hops, which may be joined through copies by symmetry. Hops that looked far lower than the highest weren't climbed. No path was tried on which the atom stays behind in place of one of the sheet's, so a lower route may exist.", "lab_check": "The barriers are unchecked, as we found no measured one for a metal's passage through a known opening. Against related measurements, mostly on supported sheets or bulk crystals, r²SCAN+rVV10 missed two of our marks. Taking a top under the free atom's energy plus 0.3 eV as passable, it gave 4 of 5 reported outcomes (3 of them inferred with DFT's help), but not the only one that was blocked, Au at bilayer silica. For K on graphene it gave a binding 46% (0.46 eV) stronger, and a height just over 7% lower, than those on graphite, against marks of 25% and 7%. It met our marks on 6 bond lengths in graphene's holes (1.2% off on average; 4 are EXAFS fits of N-doped carbon powders) and on adatoms' sites and magnetism (5 of 6 right, but not Co's site).", "known_errors": "The search can miss a lower path or minimum. A second one, with other random starts and twice the effort, moved 5 of 58 random cases' barriers by over 0.1 eV: one down by 0.4 eV (53%), and four up by 8 to 14%. Another learned potential led DFT to a barrier over 0.1 eV lower in 2 of 27 (by 4 to 5%), and to such a deeper minimum in 1 of 28 (by 7% of its binding). Cells about twice as large moved 10 barriers by 0.05 eV on average (1.5% of their mean, but 45% of the smallest), and their binding energies by up to 7%, though the cases that depend most on the k-mesh weren't among them. In 4 cases VASP, on the same structures, differed by up to 0.02 eV in the barrier (at most 8%) and up to 0.13 eV in the binding energy (29% of that one).", "definitions": "A minimum counts if the guest has pulled none of the sheet's atoms from its place, or else only where no other was found. A landing is the lowest such one that an atom dropped from that side relaxed into, which can lie within the sheet, or at which the proposed paths stopped at over 2.2 Å from the middle on that side, if the way from there has the same top. A barrier is the path's top over that landing, so it leaves out the energy to get away again afterwards. The binding energy is the free atom's and the empty sheet's, less that of the deepest minimum that counts, which needn't lie on the path. A height is over the sheet's middle plane, as that lies about the atom. The solid metal is fcc Pd.", "empty_sheet": {"cell": "W27Se54", "unstrained_lattice_constant_A": 3.299, "faces_are_alike": true, "widest_straight_channel_radius_to_the_nuclei_A": 1.98, "cell_moment_muB": {"r²SCAN+rVV10": 0.0, "HSE06+rVV10": 0.0, "rev-vdW-DF2": 0.0, "RPBE": 0.0}, "highest_filled_and_lowest_empty_level_from_the_upper_vacuum_eV": {"r²SCAN+rVV10": [-5.41, -4.29], "HSE06+rVV10": [-5.66, -4.18]}}, "free_atom_moment_muB": {"r²SCAN+rVV10": 0.0, "HSE06+rVV10": 0.0, "rev-vdW-DF2": 0.0, "RPBE": 0.0}, "energies": {"barrier_from_above_eV": {"r²SCAN+rVV10": 2.21, "HSE06+rVV10": 2.27, "rev-vdW-DF2": 2.22, "RPBE": 2.59}, "binding_energy_eV": {"r²SCAN+rVV10": 2.54, "HSE06+rVV10": 2.15, "rev-vdW-DF2": 2.23, "RPBE": 1.43}, "top_over_the_free_atom_eV": {"r²SCAN+rVV10": -0.33, "HSE06+rVV10": 0.13, "rev-vdW-DF2": -0.01, "RPBE": 1.16}, "deepest_minimum_over_the_solid_metal_eV": {"r²SCAN+rVV10": 1.9}, "top_over_the_solid_metal_eV": {"r²SCAN+rVV10": 4.11}}, "agreement": {"barrier_from_above": "The 4 functionals span 0.38 eV (17% of r²SCAN+rVV10's value), and agree on the sign.", "binding_energy": "The 4 functionals span 1.11 eV (44% of r²SCAN+rVV10's value), and agree on the sign.", "top_over_the_free_atom": "The 4 functionals span 1.49 eV (452% of r²SCAN+rVV10's value), and differ in sign."}, "rates": {"about": "log₁₀ of the passages a second of an atom at the upper landing, by Arrhenius's law with an assumed, and not calculated, attempt frequency of 10¹³ per second. It leaves out getting away on the far side, and the atom's leaving by easier ways.", "at_100_C": {"r²SCAN+rVV10": -16.8, "HSE06+rVV10": -17.7, "rev-vdW-DF2": -17.0, "RPBE": -22.0, "spread_in_decades": 5.1}, "at_400_C": {"r²SCAN+rVV10": -3.5, "HSE06+rVV10": -4.0, "rev-vdW-DF2": -3.6, "RPBE": -6.4, "spread_in_decades": 2.8}}, "landing_from_above": {"height_A": 2.8, "nearest_neighbours_A": {"Se": [2.44, 2.44, 2.44], "W": [2.78]}, "guest_hirshfeld_moment_muB": 0.0, "guest_bader_charge_e": 0.04, "largest_move_of_a_sheet_atom_A": 0.16, "cell_moment_muB": {"r²SCAN+rVV10": 0.0, "HSE06+rVV10": 0.0, "rev-vdW-DF2": 0.0, "RPBE": 0.0}, "highest_filled_and_lowest_empty_level_from_the_upper_vacuum_eV": {"r²SCAN+rVV10": [-5.21, -4.18], "HSE06+rVV10": [-5.48, -4.1]}}, "top_of_the_path": {"height_A": 0.79, "nearest_neighbours_A": {"Se": [2.4, 2.48, 2.6, 2.7], "W": [2.52, 2.63, 2.69]}, "guest_hirshfeld_moment_muB": 0.02, "guest_bader_charge_e": -0.17, "sheet_bonds_opened": ["Se–W from 2.56 to 4.20 Å", "Se–W from 2.56 to 3.08 Å"], "largest_move_of_a_sheet_atom_A": 1.06, "cell_moment_muB": {"r²SCAN+rVV10": 0.0, "HSE06+rVV10": 0.0, "rev-vdW-DF2": 0.0, "RPBE": 0.0}, "highest_filled_and_lowest_empty_level_from_the_upper_vacuum_eV": {"r²SCAN+rVV10": [-5.2, -4.88], "HSE06+rVV10": [-5.46, -4.77]}, "energy_of_bending_the_sheet_alone_eV": 4.77}, "path": {"about": "From above to below, in r²SCAN+rVV10, without the finer mesh. Energies count from the landing from above, and the images' include the smearing's entropy.", "steps": [{"minimum_eV": 0.0, "height_A": 2.8, "nearest_neighbours_A": {"Se": [2.44, 2.44, 2.44], "W": [2.78]}}, {"hop": "climbed", "top_eV": 1.0, "images_height_A": [2.8, 3.12, 3.09, 2.32, 1.6, 0.96], "images_eV": [0.0, 0.45, 0.48, 0.72, 1.0, 0.91], "images_cell_moment_muB": [0, 0, 0, 0, 0, 0]}, {"minimum_eV": 0.91, "height_A": 0.96, "nearest_neighbours_A": {"Se": [2.44, 2.44, 2.44], "W": [2.46, 2.46, 2.47]}}, {"hop": "climbed", "top_eV": 2.11, "images_height_A": [0.96, 1.1, 1.01, 0.79, 0.51, 0.0], "images_eV": [0.91, 0.94, 1.2, 2.14, 1.31, 1.28], "images_cell_moment_muB": [0, 0, 0, 0, 0, 0]}, {"minimum_eV": 1.28, "height_A": 0.0, "nearest_neighbours_A": {"Se": [2.4, 2.4, 2.53, 2.53], "W": [2.54, 2.74, 2.77]}}, {"hop": "a copy of another by symmetry", "top_eV": 2.11, "images_height_A": [-0.0, -0.51, -0.79, -1.01, -1.1, -0.96], "images_eV": [1.28, 1.31, 2.14, 1.2, 0.94, 0.91], "images_cell_moment_muB": [0, 0, 0, 0, 0, 0]}, {"minimum_eV": 0.91, "height_A": -0.96, "nearest_neighbours_A": {"Se": [2.44, 2.44, 2.44], "W": [2.46, 2.46, 2.47]}}, {"hop": "a copy of another by symmetry", "top_eV": 1.0, "images_height_A": [-0.96, -1.6, -2.32, -3.09, -3.12, -2.8], "images_eV": [0.91, 1.0, 0.72, 0.48, 0.45, 0.0], "images_cell_moment_muB": [0, 0, 0, 0, 0, 0]}, {"minimum_eV": 0.0, "height_A": -2.8, "nearest_neighbours_A": {"Se": [2.44, 2.44, 2.44], "W": [2.78]}}], "higher_paths_tops_eV": [2.26]}, "structures": {"about": "Cartesian positions in Å, from r²SCAN+rVV10, of the guest and of 24 of the sheet's atoms about its way.", "cell": [[15.44, 8.914, 0.0], [-15.44, 8.914, 0.0], [0.0, 0.0, 17.0]], "empty": ["W 3.43 1.98 0.00", "W 0.00 1.98 0.00", "Se 1.72 0.99 1.62", "Se 1.72 0.99 -1.62", "Se 0.00 3.96 1.62", "Se 0.00 3.96 -1.62", "W -3.43 -3.96 0.00", "Se -1.72 -4.95 1.62", "Se -1.72 -4.95 -1.62", "W 0.00 -3.96 0.00", "W -1.72 -0.99 0.00", "Se 0.00 -1.98 1.62", "Se 0.00 -1.98 -1.62", "W 1.72 -0.99 0.00", "Se 3.43 -1.98 1.62", "Se 3.43 -1.98 -1.62", "W -5.15 -0.99 0.00", "Se -3.43 -1.98 1.62", "Se -3.43 -1.98 -1.62", "Se -5.15 0.99 1.62", "Se -5.15 0.99 -1.62", "W -3.43 1.98 0.00", "Se -1.72 0.99 1.62", "Se -1.72 0.99 -1.62"], "landing_from_above": ["Pd -1.71 -0.99 2.90", "W 3.44 1.98 0.00", "W 0.02 2.00 0.02", "Se 1.73 1.00 1.63", "Se 1.72 0.99 -1.61", "Se 0.01 3.99 1.62", "Se 0.00 3.96 -1.63", "W -3.44 -3.99 0.02", "Se -1.72 -4.97 1.63", "Se -1.72 -4.95 -1.61", "W 0.01 -3.99 0.02", "W -1.72 -0.99 0.11", "Se 0.13 -2.05 1.69", "Se -0.03 -1.97 -1.54", "W 1.75 -0.98 0.02", "Se 3.46 -1.99 1.62", "Se 3.43 -1.98 -1.63", "W -5.18 -0.98 0.02", "Se -3.56 -2.05 1.69", "Se -3.40 -1.96 -1.55", "Se -5.16 1.00 1.63", "Se -5.15 0.99 -1.61", "W -3.45 2.00 0.02", "Se -1.72 1.14 1.69", "Se -1.72 0.96 -1.54"], "top_of_the_path": ["Pd -0.38 -0.29 0.91", "W 3.43 1.95 0.04", "W -0.01 2.24 0.08", "Se 1.75 0.94 1.74", "Se 1.67 0.90 -1.45", "Se 0.01 4.18 1.67", "Se 0.03 4.10 -1.64", "W -3.48 -4.01 -0.01", "Se -1.74 -4.98 1.66", "Se -1.67 -4.93 -1.57", "W 0.09 -4.12 0.13", "W -2.63 -0.49 -0.21", "Se 0.42 -2.38 1.97", "Se -0.09 -1.93 -1.23", "W 1.97 -1.21 0.15", "Se 3.66 -2.11 1.74", "Se 3.51 -2.06 -1.63", "W -5.31 -1.20 -0.05", "Se -3.54 -2.02 1.60", "Se -3.61 -2.14 -1.78", "Se -5.13 0.92 1.51", "Se -5.07 0.90 -1.63", "W -3.42 2.19 -0.04", "Se -1.81 1.44 1.75", "Se -1.68 1.35 -1.68"]}, "run_times": ["relaxation with r²SCAN+rVV10 in our DFT code (3 atoms): 8 s on 8 vCPUs (AMD EPYC).", "starting structures, relaxed by the learned potential PET-MAD-S 1.6 (81 atoms): 47 s on 4 vCPUs (AMD EPYC).", "r²SCAN+rVV10 relaxations in our DFT code, with searches for lower electronic states, 11 runs (81 to 82 atoms): 117 to 331 s each on 16 vCPUs (AMD EPYC).", "a search for resting places and paths, by the learned potential PET-MAD-S 1.6 (82 atoms): 1,075 s on 8 vCPUs (AMD EPYC).", "r²SCAN+rVV10 climbing elastic band in our DFT code, with a search for lower electronic states at its top, 4 runs (82 atoms): 455 to 1,052 s each on 16 vCPUs (AMD EPYC).", "single points in our DFT code, with searches for lower electronic states, by r²SCAN+rVV10, rev-vdW-DF2, RPBE, 4 runs (1 to 82 atoms): 143 to 770 s each on 16 vCPUs (AMD EPYC).", "HSE06+rVV10 single point in our DFT code, started from r²SCAN+rVV10's, with searches for lower electronic states, 4 runs (1 to 82 atoms): 25 to 54 s each on one H200.", "single points in our DFT code, with searches for lower electronic states, by r²SCAN+rVV10 (81 atoms): 452 s on 16 vCPUs (AMD EPYC).", "r²SCAN+rVV10 relaxation of the solid metal in our DFT code (1 atoms): 8 s on 8 vCPUs (AMD EPYC)."]}